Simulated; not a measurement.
{"formula": "K2MgNpO6", "space_group": "Fm-3m", "property": "orbital make-up of the electronic states", "method": {"name": "r²SCAN, with Löwdin's projections of the states", "program": "our DFT code", "known_error": "In our tests on 61 crystals, our DFT code and VASP agreed within 0.05 eV on a centre and 1 point on a share nine times in ten, but another choice of orbitals often changes a share by 10 to 60% of itself, and typically moves a centre by 0.1 eV, or by 0.3 for an early metal's d and 0.7 for a metal's p."}, "notes": ["Our DFT code projects the states on free atoms' orbitals, made orthogonal by Löwdin's method, and our own script averages over energy, so counts and shares are approximate.", "A shell's centre is the mean energy of the middle 80% of its filled states, over all its element's atoms, and its marks are the means around their 10% and 90% points. Its count includes its share of the bonds, so a formally empty shell has one too.", "What a shell has below the lowest energy that is counted, as in the 2s bands of N, O and F, is left out, so its count can be short.", "Energies are from the Fermi level, and states are counted down to −12 eV, or −17 for K 3p. A shell may have gaps between its marks, so its centre is a mean and needn't be a level. Weight in a distant band can pull a mark far out, and the centre too.", "In reality the 5f states of Np are much changed by spin–orbit coupling and by correlation, which are left out, so their figures are only a rough guide.", "Densities of states are of both spins, and are converged to about 5%, except beside narrow peaks and in dips. Those at the Fermi level are averaged over about 0.1 eV, so beside a steep edge they take in its tail.", "The empty d shell of K isn't projected on, though those of Ca, Sr and Ba are. So the other atoms' figures take in part of that weight, and can read up to about a fifth higher than they would beside one of those three.", "The rest of the states lies in shells that aren't named, such as most elements' outer s, or in no orbital, as between the atoms. Most metals' empty p shells aren't projected on, so their neighbours' counts and shares take in part of that weight.", "The d shell of Np is wide enough to take in part of the neighbours' states, so its weight in the filled states and at the Fermi level can be too high.", "The remaining notes are on the crystal's structure and ground state.", "Without a U, r²SCAN can turn an insulating oxide or halide with moments into a metal.", "r²SCAN can give a metal moments that are too large, or that the real one lacks, and can choose the wrong order."], "caution": "The crystal's structure or ground state is in some doubt; see the notes after the results.", "values": {"filled_shells": {"K 3p": {"electrons_per_atom": 6.0, "centre_eV": -11.38, "lower_mark_eV": -11.5, "upper_mark_eV": -11.3}, "Np 6d": {"electrons_per_atom": 1.8, "centre_eV": -3.28, "lower_mark_eV": -4.9, "upper_mark_eV": -2.6}, "Np 5f": {"electrons_per_atom": 3.6, "centre_eV": -2.28, "lower_mark_eV": -3.1, "upper_mark_eV": -1.2}, "O 2p": {"electrons_per_atom": 4.7, "centre_eV": -2.12, "lower_mark_eV": -3.8, "upper_mark_eV": -0.4}}, "states_at_the_fermi_level_per_eV_per_atom": 0.95, "mean_states_per_eV_per_atom_in_ranges_from_the_fermi_level": {"−1.5 to 0 eV": 0.7, "−0.3 to 0 eV": 0.43, "0 to 0.3 eV": 0.33, "0 to 1.5 eV": 0.2}, "shares_at_the_fermi_level_percent": {"O 2p": 88, "Np 5f": 6, "the rest": 7}, "states_at_the_fermi_level_per_eV_per_atom_of_its_element": {"Np 6d": 0.003, "Np 5f": 0.54, "O 2p": 1.39}}, "structure": {"cell": {"a": 8.182}, "sites": [["K", "8c", 0.25, 0.25, 0.25], ["Mg", "4a", 0, 0, 0], ["Np", "4b", 0.5, 0.5, 0.5], ["O", "24e", 0.2566, 0, 0]], "relaxed_in": "r²SCAN", "starting_structure": "a calculated one from the Alexandria database"}, "ground_state": {"method": "r²SCAN", "program": "our DFT code", "energy_above_hull_meV_per_atom": 127, "magnetic_order": "ferromagnetic", "kind_of_order_is_decided_in_this_method": false}, "notes_on_the_results": {"notes": ["Within 1.5 eV of the Fermi level the density of states, per eV and atom and averaged over about 0.1 eV, is highest (1.33) at −0.40 eV. It stays above half of that from −0.58 to −0.28 eV. Unaveraged, it is under 0.002, as in a gap or a very light band, from about +0.07 to +1.12 eV.", "The remaining notes are on the crystal's structure and ground state.", "The magnetic order is undecided, since the lowest states are too close to rank with confidence.", "Spin–orbit coupling takes the ground state's largest spin moment from 0.17 to 0.08 μB."]}, "run_times": {"this_property": ["Our DFT code, r²SCAN single point with density of states (10 atoms, 8×8×8 k-mesh, 14×14×14 k-mesh for the density of states, spin-polarised): 19 s on 16 vCPUs (Intel Xeon)."]}}